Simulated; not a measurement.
{"formula": "C4H7ClN2Na2O4S", "space_group": "Imma", "property": "electric field gradients and quadrupole couplings", "method": {"name": "r²SCAN+rVV10", "program": "dft", "known_error": "In our tests on 74 crystals, 83 quadrupole couplings of various elements lay typically 10% from the measured ones, and within 25% four times in five, though small ones can be far off."}, "notes": ["The gradients are for atoms at rest. Vzz is the tensor's principal value of largest size. A coupling is the size of eQVzz/h, for the isotope's tabulated quadrupole moment Q (Stone, IAEA, INDC(NDS)-0833, 2021). A site's number counts its element's sites in the structure's order.", "Our tests had no ²H, and no ¹⁴N in a molecule. Where water or a CH₃, NH₃ or NH₄ group turns, a measured coupling is an average, and can be far smaller.", "The remaining notes are on the crystal's structure and ground state.", "The gap in r²SCAN+rVV10 is typically 20 to 30% too narrow, by our tests."], "caution": "Some of these results are doubtful; see the notes after them.", "structure": {"cell": {"a": 6.419, "b": 16.696, "c": 8.745}, "sites": [["Na", "8g", 0.25, 0.0061, 0.25], ["C", "4e", 0, 0.25, 0.0371], ["C", "4e", 0, 0.25, 0.3585], ["C", "8h", 0, 0.1773, 0.279], ["O", "8h", 0, 0.0812, 0.6475], ["O", "8h", 0, 0.1078, 0.3363], ["N", "8h", 0, 0.1816, 0.1198], ["H", "4e", 0, 0.25, 0.4821], ["H", "8h", 0, 0.0964, 0.539], ["H", "8h", 0, 0.1307, 0.7064], ["H", "8h", 0, 0.1284, 0.0616], ["S", "4e", 0, 0.25, 0.8459], ["Cl", "4a", 0, 0, 0]], "relaxed_in": "r²SCAN+rVV10", "starting_structure": "a measured one from the Crystallography Open Database"}, "values": {"sites": {"Na": {"Vzz_1e21_V_per_m2": -0.59, "asymmetry": 0.6, "isotope": "23Na", "quadrupole_coupling_size_MHz": 1.47, "highest_NQR_line_MHz": 0.779}, "C1": {"Vzz_1e21_V_per_m2": 2.31, "asymmetry": 0.78}, "C2": {"Vzz_1e21_V_per_m2": -0.48, "asymmetry": 0.56}, "C3": {"Vzz_1e21_V_per_m2": -3.1, "asymmetry": 0.79}, "O1": {"Vzz_1e21_V_per_m2": -13.7, "asymmetry": 0.84, "isotope": "17O", "quadrupole_coupling_size_MHz": 8.5, "highest_NQR_line_MHz": 2.31}, "O2": {"Vzz_1e21_V_per_m2": -12.3, "asymmetry": 0.94, "isotope": "17O", "quadrupole_coupling_size_MHz": 7.59, "highest_NQR_line_MHz": 2.03}, "N": {"Vzz_1e21_V_per_m2": -6.14, "asymmetry": 0.41, "isotope": "14N", "quadrupole_coupling_size_MHz": 3.04, "highest_NQR_line_MHz": 2.59}, "H1": {"Vzz_1e21_V_per_m2": 2.96, "asymmetry": 0.12, "isotope": "2H", "quadrupole_coupling_size_MHz": 0.205, "highest_NQR_line_MHz": 0.16}, "H2": {"Vzz_1e21_V_per_m2": 3.35, "asymmetry": 0.14, "isotope": "2H", "quadrupole_coupling_size_MHz": 0.231, "highest_NQR_line_MHz": 0.182}, "H3": {"Vzz_1e21_V_per_m2": 3.83, "asymmetry": 0.12, "isotope": "2H", "quadrupole_coupling_size_MHz": 0.264, "highest_NQR_line_MHz": 0.207}, "H4": {"Vzz_1e21_V_per_m2": 3.02, "asymmetry": 0.18, "isotope": "2H", "quadrupole_coupling_size_MHz": 0.208, "highest_NQR_line_MHz": 0.166}, "S": {"Vzz_1e21_V_per_m2": 20.4, "asymmetry": 0.6, "isotope": "33S", "quadrupole_coupling_size_MHz": 34.2, "highest_NQR_line_MHz": 18.1}, "Cl": {"Vzz_1e21_V_per_m2": 2.03, "asymmetry": 0.1, "Vzz_axis": "towards a neighbouring H", "isotope": "35Cl", "quadrupole_coupling_size_MHz": 4.02, "highest_NQR_line_MHz": 2.01}}}, "ground_state": {"method": "r²SCAN+rVV10", "program": "dft", "energy_above_hull_meV_per_atom": 73, "magnetic_order": "none"}, "notes_on_the_results": {"notes": ["Among the atoms of Cl, Vzz lies along 2 different directions.", "By Löwdin's projections, Cl's p orbital along the axis of Vzz holds 1.87 electrons, and the two across it 1.93 each on average. These counts move charge from anions to cations, so they compare only between sites with like neighbours, and to about 0.03 electron. In our tests an imbalance of under 0.2 electron followed the gradient poorly.", "Where the asymmetry is near 1, Vzz's sign and axis say little."]}, "run_times": {"this_property": ["r²SCAN+rVV10 single point with electric field gradients (42 atoms, 96 k-points): 15 s on 16 vCPUs (AMD EPYC).", "r²SCAN+rVV10 single point (42 atoms, 96 k-points): 20 s on 16 vCPUs (AMD EPYC).", "Together these used 9.3 vCPU-minutes."]}}